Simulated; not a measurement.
{"formula": "Y6GeAs2Te3", "space_group": "C2/m", "property": "plasma frequency and Fermi velocity", "method": {"name": "r²SCAN+rVV10", "program": "The DFT code and BoltzTraP2 26.3.1", "known_error": "In our tests on 28 metals, its plasma frequencies missed the measured ones by 13% in the median and were mostly too high, most of all in the magnets Fe and FeSn, at 1.7 and 2.6 times the measured."}, "notes": ["BoltzTraP2 interpolated the bands from 1459 irreducible k-points. The sums over the Fermi surface are at 300 K, without spin–orbit coupling. The plasma frequency is Drude's, unscreened. All electrons are taken to have one mean free path λ, which isn't calculated. Correlations that make electrons heavier are left out."], "structure": {"cell": {"a": 7.278, "b": 12.604, "c": 7.436, "beta": 109.03}, "sites": [["Y", "4i", 0.2575, 0, 0.7803], ["Y", "8j", 0.2382, 0.1654, 0.2193], ["Ge", "2a", 0, 0, 0], ["As", "4g", 0, 0.3335, 0], ["Te", "2d", 0, 0.5, 0.5], ["Te", "4h", 0, 0.1676, 0.5]], "relaxed_in": "r²SCAN+rVV10", "starting_structure": "a calculated one from the Alexandria database"}, "values": {"plasma_frequency_eV": 3.67, "rms_fermi_velocity_1e5_m_per_s": 6.58, "resistivity_times_mean_free_path_1e-16_ohm_m2": 24.9, "lowest_plasma_frequency_eV": 3.07, "highest_plasma_frequency_eV": 3.95, "resistivity_times_mean_free_path_along_best_axis_1e-16_ohm_m2": 21.8, "resistivity_times_mean_free_path_along_worst_axis_1e-16_ohm_m2": 33.8}, "ground_state": {"method": "r²SCAN+rVV10", "program": "dft", "energy_above_hull_meV_per_atom": 0, "magnetic_order": "none"}, "notes_on_the_results": {"notes": ["The plasma frequency is 3.95 eV along b, 3.92 at 3° from a and 3.07 at 3° from the normal to the ab plane, with a root mean square of 3.67. On their own k-mesh, these sums have 0.32 states per eV and atom at the Fermi level.", "The resistivity times λ is 21.8 × 10⁻¹⁶ Ω m² along b, 22.2 at 4° from a and 33.8 at 4° from the normal to the ab plane, with a harmonic mean of 24.9."]}, "run_times": {"this_property": ["r²SCAN+rVV10 single point with band energies, 7 runs (12 atoms, 160 k-points): from 15 s (bands at 77 k-points) to 61 s (bands at 1,459 k-points) on 16 vCPUs (AMD EPYC), summing to 3.6 min.", "BoltzTraP2, band interpolation and Boltzmann transport, 4 runs (12 atoms, 3 bands): from 4 s (77 irreducible k-points) to 12 s (1,459 irreducible k-points) on 4 vCPUs (AMD EPYC), summing to 24 s.", "Together these used 59 vCPU-minutes."]}}